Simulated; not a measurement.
{"formula": "Co2ZnGe", "space_group": "Fm-3m", "property": "magnetocrystalline anisotropy and orbital moments", "method": {"name": "r²SCAN with spin–orbit coupling, in the projected form, by second variation, summed by tetrahedra", "program": "dft", "known_error": "On 20 ferromagnetic metals in our tests, given their measured structures and orders, it had the measured easy direction for 16 and the anisotropy constant within a factor of two for 10, but another order can reverse its sign. r²SCAN has no unique form for spins that can tilt. On 60 random magnets with small cells, in the DFT code but with smearing, older PAW data and coarser k-meshes, the spin–orbit part in its multicollinear form, which we trust less, differed from the projected form's by a median of 21%, and had the other sign for 6. In the projected form, second variation came within 10% of self-consistent runs for 56 of the 58 of those that had both."}, "notes": ["The anisotropy is for 0 K, and includes the dipolar energy. We haven't tested the orbital moments against measurements.", "The remaining notes are on the crystal's structure and ground state.", "r²SCAN can give a metal moments that are too large, or that the real one lacks, and can choose the wrong order."], "caution": "The crystal's structure or ground state is in some doubt; see the notes after the results.", "structure": {"cell": {"a": 5.691}, "sites": [["Co", "8c", 0.25, 0.25, 0.25], ["Zn", "4a", 0, 0, 0], ["Ge", "4b", 0.5, 0.5, 0.5]], "relaxed_in": "r²SCAN", "starting_structure": "a calculated one from the Materials Project"}, "values": {"anisotropy_constant_MJ_per_m3": -0.17, "anisotropy_energy_meV_per_magnetic_atom": -0.024, "easy_plane_at_right_angles_to": "c", "direction_is_clear_of_the_k_point_error": true, "orbital_moments_μB": {"spins along c": {"Co": 0.028}, "spins along a": {"Co": 0.035}}}, "ground_state": {"method": "r²SCAN", "program": "dft", "energy_above_hull_meV_per_atom": null, "magnetic_order": "antiferromagnetic"}, "notes_on_the_results": {"notes": ["In the calculated order, spins are opposed in 1/3 of the Co–Co pairs at 2.85 Å and in 2/3 at 4.02 Å. The real crystal's pattern can be another.", "Spin–orbit coupling is added to the collinear state by second variation. In r²SCAN the spin moments within atomic spheres are Co ±0.77 μB.", "The spins lie in the plane at right angles to c. Along c they cost 0.0242 meV per magnetic atom more, so K = −0.168 MJ/m³, to within about 0.028 from the k-points and how they are summed. The order has less symmetry than the crystal, and this is for the domain whose spins are reversed by the shortest step along [011] and kept by that along [110].", "In meV per magnetic atom, the energy along a less that along c is made of −0.0197 from spin–orbit coupling in second variation with smearing, +0.0028 from removing the smearing and −0.0072 from the dipolar fields between the atoms (without a sample's shape). Half the change in each element's spin–orbit energy is Co −0.0378, Zn +0.0059, Ge +0.0122. That splits what two elements cause together equally between them, and would add up to the first part if second order were exact.", "Orbital moments are means over a site's atoms, projected on orthogonalised (Löwdin) atomic orbitals, in second variation, and positive where parallel to the atom's spin.", "The dipolar part is summed over the spin density of the run without spin–orbit coupling. It leaves out each atom's field on itself, taking an atom to be all the points that lie nearest to it. With touching spheres as the atoms, it would be −0.0067 meV per magnetic atom, in place of −0.0072.", "In its projected form, r²SCAN sees the spin density only along the direction that is being tested, so a tilt of the spins away from that direction has no exchange field.", "The finest k-mesh has 4,536 points. The directions' energies are summed on it by tetrahedra, which have no smearing but converge more slowly with the k-mesh. The density, the spin and orbital moments and the elements' shares have a Gaussian smearing of 0.1 eV. The PAW data and the cutoff, of 561 eV, are the defaults of the DFT code.", "The remaining notes are on the crystal's structure and ground state.", "In its magnetic order, a distortion strains the crystal by up to 2.1%, which is averaged out in the structure that is given.", "The energy above the hull isn't given."]}, "run_times": {"this_property": ["r²SCAN single point (8 atoms, 567 k-points, spin-polarised): 12 s on 4 vCPUs (Intel Xeon).", "NumPy and SciPy, dipolar sum over the spin density: 2 s on 4 vCPUs (Intel Xeon).", "r²SCAN single point with force-theorem magnetic anisotropy, continued from the converged state (8 atoms, 567 k-points, 4,536-point k-mesh for the non-self-consistent bands, spin-polarised): 2.5 min on 4 vCPUs (Intel Xeon).", "Together these used 11 vCPU-minutes."]}}